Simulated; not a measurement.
{"material": "amorphous Ge₂₃Sb₂₀S₃₈Te₁₉", "family": "infrared chalcogenide glasses", "design": {"base": "S", "second": "Te", "second_percent": 19, "third": "Sb", "third_percent": 20, "fourth": "Ge", "fourth_percent": 23}, "nominal_atomic_percent": {"Ge": 23.0, "S": 38.0, "Sb": 20.0, "Te": 19.0}, "method": "One cell of this glass, which learned potentials quenched from the melt and DFT then relaxed. One cell's values scatter about the glass's. The melts were cooled under a load, which was chosen to bring six trial glasses near their measured densities. So fast a quench leaves more disorder than a real glass has, and the composition may really crystallise or unmix. VASP then calculated the cells in r²SCAN+rVV10 at one k-point, without spin. A cell counts as relaxed if no force is over 0.15 eV/Å. A learned potential proposes how the ions follow a strain or a field, and directions in which it slides are pinned. That can leave one cell's modulus a fifth too high. The moduli are Voigt's averages, an upper bound. Neighbours are counted within 0.4 Å of the sum of their covalent radii but not across four-membered rings, and their means are over the atoms. The mean bond length averages each kind of bond's median. The formation energy is from the elements' crystals and molecules, whose runs had their own cutoff and k-meshes, with no correction. The electrons' responses are plain r²SCAN's. The spectrum is of independent electrons on a finer mesh, with the empty bands raised by HSE06's shift. Tauc's line is fitted where α is 100,000 to 400,000 per cm. The index is at 1550 nm, from that spectrum alone. The index leaves out the defects' absorption, below the Tauc gap or under 0.25 eV in r²SCAN. A nearly gapless cell's index can be a fifth from the others'.", "check_against_measurements": {"summary": "Against measurements on chalcogenide films and glasses, this method's mean error, and its root-mean-square error in a change, were: density 3% low and 4% (32 cases, and 1 with no value); Young's modulus 14% low and 20% (32 cases); index 7% high and 11% (18 cases); dielectric constant κ 4% high and 24% (8 cases, and 2 with no value); Tauc gap 22% low and 29% (27 cases). Over amorphous materials of all sorts, they were 1% high and 2% for 50 bond lengths, and 1% high and 13% for 53 coordination numbers. Between like materials the Tauc gap did no better than predicting no change. There were too few cases to judge dielectric constant κ. No formation energy or thermal conductivity was compared.", "properties": {"density": {"bar": "met", "least_change_taken_as_resolved": "10%"}, "Young's modulus": {"bar": "missed, with an error in a change of 20%, against a bar of 13% and 44% for predicting no change", "least_change_taken_as_resolved": "22%"}, "refractive index": {"bar": "missed, with an error in a change of 11%, against a bar of 3.5% and 22% for predicting no change", "least_change_taken_as_resolved": "13%"}, "mean bond length": {"bar": "missed, with an error in a change of 2.7% among films, against a bar of 2% and 22% for predicting no change", "least_change_taken_as_resolved": "4%"}, "mean coordination number": {"bar": "missed, with an error in a change of 13% (15% among films), against a bar of 10% and 69% for predicting no change", "least_change_taken_as_resolved": "17%"}}, "failed": {"Tauc gap, between like materials": "an error in a change of 29%, against a bar of 9% and 24% for predicting no change"}}, "atoms_in_the_cell": {"Ge": 23, "S": 38, "Sb": 20, "Te": 19}, "density_g_per_cm3": 4.478, "youngs_modulus_gpa": 24.727, "mean_coordination": 2.76, "mean_bond_length_angstrom": 2.509, "formation_energy_ev_per_atom": -0.132, "static_dielectric_constant": 21.339, "refractive_index": 3.357, "tauc_gap_ev": 0.909, "bulk_modulus_gpa": 18.393, "shear_modulus_gpa": 9.69, "electronic_dielectric_constant": 10.116, "hse06_gap_between_levels_at_gamma_ev": 1.086, "failures": [], "structure_from_the_learned_potential": {"cubic_cell_side_angstrom": 14.222, "positions_angstrom": {"Ge": [[14.138, 14.061, 6.13], [10.435, 3.956, 10.748], [7.364, 0.591, 3.799], [11.611, 6.674, 12.788], [2.756, 12.613, 1.88], [3.05, 2.025, 6.577], [7.076, 10.754, 8.258], [2.579, 3.199, 14.007], [0.607, 11.293, 1.733], [6.803, 3.548, 12.233], [12.382, 12.992, 8.98], [7.115, 11.526, 4.888], [6.297, 2.259, 8.287], [0.473, 0.787, 12.484], [5.12, 7.085, 0.299], [10.24, 0.877, 8.862], [5.684, 11.809, 2.916], [6.262, 7.342, 7.16], [5.855, 4.627, 0.132], [9.983, 10.201, 6.316], [7.129, 4.873, 3.667], [1.66, 0.63, 9.281], [12.306, 9.556, 3.509]], "S": [[9.381, 6.576, 12.907], [11.339, 14.162, 10.593], [2.437, 1.031, 13.502], [0.976, 3.811, 1.265], [7.422, 8.603, 8.649], [8.291, 13.361, 5.245], [0.857, 1.77, 7.286], [0.781, 9.876, 14.102], [0.203, 1.9, 10.596], [10.535, 8.378, 7.452], [4.502, 6.863, 8.613], [0.314, 9.744, 3.339], [8.902, 11.588, 1.715], [0.283, 12.835, 12.026], [7.649, 4.538, 1.482], [12.2, 8.398, 11.469], [5.092, 5.886, 4.026], [11.766, 11.039, 5.246], [8.115, 0.385, 8.653], [12.882, 1.137, 13.763], [5.654, 11.063, 6.57], [8.431, 9.687, 4.794], [12.267, 7.498, 4.489], [10.362, 4.029, 4.737], [1.811, 13.475, 4.938], [12.322, 10.818, 9.389], [5.41, 14.03, 2.995], [9.924, 11.277, 12.479], [3.704, 12.113, 13.979], [9.088, 1.191, 2.52], [11.35, 14.018, 7.251], [6.86, 5.143, 10.641], [10.626, 3.061, 8.687], [9.104, 11.628, 7.836], [3.712, 10.919, 3.2], [0.322, 12.935, 8.376], [4.44, 3.132, 1.053], [7.598, 5.537, 7.067]], "Sb": [[1.4, 0.79, 3.079], [12.868, 3.084, 0.983], [10.319, 9.848, 10.516], [5.323, 8.253, 4.756], [9.096, 6.114, 5.098], [9.34, 13.806, 0.686], [7.102, 9.674, 12.136], [2.869, 3.144, 4.157], [2.705, 5.754, 6.815], [12.892, 8.311, 6.709], [2.118, 11.142, 12.444], [12.587, 3.482, 5.806], [6.743, 11.058, 0.575], [0.976, 5.685, 9.124], [1.544, 7.101, 13.384], [3.485, 9.133, 8.486], [12.2, 10.764, 13.605], [9.031, 6.221, 10.481], [10.819, 9.057, 1.307], [7.793, 14.142, 11.306]], "Te": [[2.904, 4.892, 12.112], [2.871, 6.962, 1.597], [12.531, 12.532, 1.631], [6.406, 2.689, 4.982], [2.624, 8.685, 5.813], [12.652, 6.884, 0.91], [4.785, 0.199, 7.205], [0.634, 4.898, 4.702], [9.228, 2.474, 12.562], [6.691, 14.063, 14.02], [7.112, 8.27, 1.498], [12.743, 4.53, 11.856], [4.519, 8.394, 12.311], [6.002, 11.736, 10.491], [5.487, 1.574, 10.951], [1.113, 8.476, 9.775], [12.597, 5.806, 7.957], [3.632, 3.551, 8.57], [12.791, 1.508, 3.585]]}}, "structure_relaxed_by_dft": {"cubic_cell_side_angstrom": 14.216, "positions_angstrom": {"Ge": [[14.141, 13.922, 6.149], [10.27, 4.056, 10.709], [7.381, 0.582, 3.807], [11.563, 6.768, 12.902], [2.793, 12.657, 1.852], [2.973, 2.042, 6.503], [7.096, 10.847, 8.238], [2.5, 3.229, 13.958], [0.68, 11.282, 1.703], [6.835, 3.514, 12.247], [12.431, 12.988, 8.966], [7.141, 11.52, 4.819], [6.293, 2.221, 8.325], [0.38, 0.807, 12.43], [5.134, 7.032, 0.522], [10.262, 0.902, 8.801], [5.712, 11.775, 2.829], [6.334, 7.394, 6.978], [5.804, 4.578, 0.154], [9.963, 10.188, 6.369], [7.13, 4.786, 3.656], [1.645, 0.749, 9.242], [12.291, 9.575, 3.618]], "S": [[9.324, 6.34, 13.13], [11.316, 14.178, 10.536], [2.337, 1.064, 13.456], [0.823, 3.912, 1.087], [7.352, 8.651, 8.581], [8.313, 13.358, 5.253], [0.788, 1.783, 7.228], [0.887, 9.905, 14.053], [0.112, 1.969, 10.576], [10.477, 8.377, 7.535], [4.548, 6.845, 8.424], [0.299, 9.778, 3.341], [8.899, 11.612, 1.82], [0.18, 12.836, 12.048], [7.595, 4.267, 1.513], [11.911, 8.389, 11.389], [5.085, 5.79, 4.02], [11.765, 11.056, 5.328], [8.12, 0.363, 8.59], [12.79, 1.181, 13.707], [5.68, 11.081, 6.517], [8.454, 9.661, 4.795], [12.344, 7.55, 4.641], [10.32, 3.929, 4.769], [1.847, 13.517, 4.881], [12.286, 10.85, 9.405], [5.446, 14.025, 3.001], [10.105, 11.678, 12.585], [3.696, 12.223, 13.908], [9.091, 1.21, 2.521], [11.453, 14.092, 7.199], [6.837, 4.937, 10.492], [10.557, 3.103, 8.655], [9.128, 11.697, 7.799], [3.725, 10.889, 3.147], [0.425, 12.941, 8.465], [4.341, 3.076, 1.03], [7.672, 5.577, 7.061]], "Sb": [[1.2, 0.851, 3.079], [12.727, 3.425, 0.36], [10.108, 10.045, 10.707], [5.339, 8.217, 4.488], [9.128, 6.049, 5.035], [9.375, 13.794, 0.704], [8.029, 8.451, 12.447], [2.694, 3.183, 4.074], [2.677, 5.837, 6.648], [12.872, 8.416, 6.903], [2.116, 11.23, 12.397], [12.533, 3.377, 5.85], [6.825, 11.032, 0.518], [1.02, 5.643, 9.043], [1.979, 7.244, 13.177], [3.53, 9.141, 8.431], [12.106, 10.735, 13.709], [8.728, 6.489, 10.472], [10.666, 9.137, 1.498], [7.762, 13.967, 11.194]], "Te": [[3.052, 4.789, 12.026], [2.815, 6.956, 1.675], [12.618, 12.591, 1.581], [6.408, 2.657, 5.037], [2.498, 8.72, 5.851], [12.618, 7.034, 1.014], [4.696, 0.217, 7.196], [0.525, 4.917, 4.655], [9.246, 2.44, 12.581], [6.722, 13.952, 14.001], [7.115, 8.15, 1.824], [12.79, 4.644, 11.864], [4.591, 8.291, 12.524], [6.207, 11.568, 10.562], [5.493, 1.54, 10.992], [1.256, 8.359, 9.889], [12.595, 5.855, 8.044], [3.644, 3.576, 8.471], [12.701, 1.441, 3.726]]}}, "run_times": ["melt and quench on a learned NEP in LAMMPS, and an anneal on PET-MAD-S 1.6, 6 runs (100 atoms): 1,411 to 1,464 s each on 4 vCPUs (AMD EPYC).", "r²SCAN+rVV10 relaxation in VASP, 6 runs (100 atoms): 407 to 2,114 s each on 16 vCPUs (AMD EPYC, Intel Xeon).", "r²SCAN response to a field in VASP, 4 runs (100 atoms): 1,486 to 2,414 s each on 16 vCPUs (AMD EPYC, Intel Xeon).", "r²SCAN+rVV10 force constants in VASP, 4 runs (100 atoms): 407 to 925 s each on 16 vCPUs (AMD EPYC, Intel Xeon).", "r²SCAN+rVV10 elastic constants in VASP, 6 runs (100 atoms): 751 to 1,863 s each on 16 vCPUs (AMD EPYC, Intel Xeon).", "HSE06 levels in VASP, 4 runs (100 atoms): 161 to 401 s each on 16 vCPUs (AMD EPYC, Intel Xeon).", "r²SCAN optical spectrum in VASP, 4 runs (100 atoms): 466 to 956 s each on 16 vCPUs (AMD EPYC, Intel Xeon)."]}